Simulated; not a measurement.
{"formula": "Cr4RuIr3", "space_group": "I4/mmm", "property": "plasma frequency and Fermi velocity", "method": {"name": "r²SCAN", "program": "The DFT code and BoltzTraP2 26.3.1", "known_error": "In our tests on 28 metals, its plasma frequencies missed the measured ones by 13% in the median and were mostly too high, most of all in the magnets Fe and FeSn, at 1.7 and 2.6 times the measured."}, "notes": ["BoltzTraP2 interpolated the bands from 11934 irreducible k-points. The sums over the Fermi surface are at 300 K, without spin–orbit coupling. The plasma frequency is Drude's, unscreened. All electrons are taken to have one mean free path λ, which isn't calculated. Correlations that make electrons heavier are left out.", "These are the figures of the magnetic order that is given, and can change much with that order.", "The remaining notes are on the crystal's structure and ground state.", "r²SCAN puts the magnetic metals Cr, Fe and Co too low in energy beside many of their compounds, so one that has been made can seem unstable, most of all where that element is among its competing phases.", "r²SCAN can give a metal moments that are too large, or that the real one lacks, and can choose the wrong order.", "r²SCAN's large moments on Cr made several metals' volumes over 5% too large in our tests."], "values": {"plasma_frequency_eV": 4.96, "rms_fermi_velocity_1e5_m_per_s": 3.17, "resistivity_times_mean_free_path_1e-16_ohm_m2": 7.22, "lowest_plasma_frequency_eV": 4.47, "highest_plasma_frequency_eV": 5.18, "resistivity_times_mean_free_path_along_best_axis_1e-16_ohm_m2": 6.76, "resistivity_times_mean_free_path_along_worst_axis_1e-16_ohm_m2": 8.36}, "structure": {"cell": {"a": 3.827, "c": 14.81}, "sites": [["Cr", "8g", 0, 0.5, 0.1249], ["Ru", "2a", 0, 0, 0], ["Ir", "2b", 0, 0, 0.5], ["Ir", "4e", 0, 0, 0.2497]], "relaxed_in": "r²SCAN", "starting_structure": "a calculated one from the Alexandria database"}, "ground_state": {"method": "r²SCAN", "program": "dft", "energy_above_hull_meV_per_atom": 53, "magnetic_order": "antiferromagnetic"}, "notes_on_the_results": {"notes": ["The plasma frequency is 5.18 eV in the ab plane and 4.47 along c, with a root mean square of 4.96. On their own k-mesh, these sums have 1.27 states per eV and atom at the Fermi level.", "The resistivity times λ is 6.76 × 10⁻¹⁶ Ω m² in the ab plane and 8.36 along c, with a harmonic mean of 7.22."]}, "run_times": {"this_property": ["r²SCAN single point with band energies, 64 runs (16 atoms, 392 k-points, spin-polarised): from 24 s (bands at 45 k-points) to 2.8 min (bands at 339 k-points) on 16 vCPUs, summing to 78 min.", "BoltzTraP2, band interpolation and Boltzmann transport, 5 runs (16 atoms): from 7 s (40 bands, 45 irreducible k-points) to 39 s (42 bands, 1,620 irreducible k-points) on 4 vCPUs (AMD EPYC), summing to 82 s.", "BoltzTraP2, band interpolation and Boltzmann transport, 2 runs (16 atoms, 42 bands): 1.9 min (4,407 irreducible k-points) and 13 min (11,934 irreducible k-points) on 32 vCPUs.", "Together these used 29 vCPU-hours."]}}